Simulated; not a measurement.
{"property": "capture of carriers at a defect's level", "host": "α-Al₂O₃", "formula": "Al2O3", "space_group": "R-3c", "defect": "La on a site of Al next to a vacancy of O", "symbol": "La_Al–v_O", "level": "(+2/+1)", "method": "Every value is calculated by DFT, and not measured, in our plane-wave PAW DFT code. Each is under its method's name: the screened hybrid HSE06; DD-r²SCAN, which is r²SCAN with a share of 1/ε∞ = 0.322 of unscreened exact exchange; the middle-range hybrid HISS; or plain r²SCAN, whose gap is too narrow. The cell has 190 sites, on r²SCAN's lattice, with one mean-value k-point and smooth cutoffs centred on 510 eV (HSE06 and HISS) and 540 eV (DD-r²SCAN and r²SCAN). Each charge's start came from a search of many sites, shapes and spins in r²SCAN and HSE06, on an earlier build. HSE06 relaxed those starts. To find two states that a downhill path joins, one charge's structure is then given the other charge and relaxed. Each method relaxed both states at those spins, and followed each along the line through the minima, with closed shells kept unpolarised. Lower electronic states were searched for at both minima's structures, and not at the other points. The points take a looser SCF tolerance than the default, which moved a test's energy by under 0.2 meV. Where the carrier leaves its orbital on the defect, the difference of the two curves is extended as a straight line. Levels have Kumagai and Oba's correction (Phys. Rev. B 89, 195205), and count from that method's own band edges. The ions beyond the cell are added, as a second vibration that a point charge displaces, to the relaxation energies, Huang–Rhys factors, light, barriers and cross-sections. Cross-sections follow Alkauskas, Yan and Van de Walle (Phys. Rev. B 90, 075202), on each method's anharmonic curves. All take HSE06's electron–phonon coupling with the bands within 26 meV of the edge, uncorrected for the cell's charge, and a point charge's Sommerfeld factor at HSE06's harmonic mean mass. That analysis is by our own code. There is no spin–orbit coupling, dispersion term, vibrational entropy or narrowing of the gap by vibrations.", "lab_check": {"result": "This kind missed most of the marks that were set before it was compared with measurements. Only its levels passed. The figures are HSE06's, mostly for Si, Ge and GaN, and no gate oxide or silicon nitride was checked.", "levels": "Passed in HSE06 and DD-r²SCAN, and missed in the other two. 55 of 57 were found, and missed by 0.13 eV on average (10% of the gap), and by up to 0.67. DD-r²SCAN's missed by 0.13, HISS's by 0.18 and r²SCAN's by 0.28. Differences within a host missed by 0.14 eV, which is 90% of their mean size, though those over 0.2 eV had the right sign in 93% of pairs. The only three in oxides (Ga₂O₃ and ZnO) were all about 0.4 eV too shallow (34 to 71% of their depth). HSE06's gaps of GaN and AlN are 8% too narrow, and the other hybrids' 5 to 16% too wide. Oxides' gaps may be further off.", "relaxation_energies": "Missed. 20 were too large by 0.17 eV on average (53% of the measured mean), as an offset and not a factor, and the other hybrids' were larger still. In GaN about 0.07 eV of that comes from how the measured ones are defined. Changes within a host were good to 28%, and those over 0.1 eV had the right sign in 96% of pairs. Ten phonon energies were 37% too low, largely as they leave out the ions beyond the cell.", "light": "Missed. All 16 energies were too low, by 0.45 eV on average (17%; DD-r²SCAN's missed by 12% and HISS's by 11%) and by up to 1.3 in ZnO, though changes over 0.2 eV within a host all had the right sign. Ten widths in GaN were within 11% on average, but their order was unreliable.", "cross_sections": "Missed badly. 30 of 44 got a value. The 16 that release under three times their relaxation energy were off by a median factor of 10, and by up to 10⁵. The other 14 were off by a median factor of about 6,000, and by up to 10¹⁰ or more, nearly all too low, as were all 7 at attractive centres.", "barriers": "Missed. The cross-sections' own had a value for only 11, which missed by 0.02 eV on average, or as much as their size. Of the 16 classical barriers on the curves, 8 were under 0.1 eV, and the rest were 0.12 to 2.3 eV. So a high barrier or a small cross-section here doesn't show that the real capture is slow."}, "known_error": "A random sample, of 69 levels of 25 defects, was repeated in HSE06 in a cell about twice as large, at one k-point. In gaps over 2 eV the levels moved by 0.3% of the gap on average, the relaxation energies by 1.5% of their mean and the barriers by 5% of theirs. In narrower gaps those were 1.3%, 7% and 27%, the last mostly in a few cases. Cross-sections typically moved under twofold, but at worst by over 10⁵ (in Ge). By the later, fuller set of those repeats, about one in nine distances between the minima, and one in seven Huang–Rhys factors, moved by 10% or more. Searching 26 crossings in all coordinates changed their barriers by about 20% of their mean, and lowered 5 by over 0.1 eV. In a small cell, VASP's HSE06 repeated 172 sums of the two relaxation energies to 0.3% of their mean in the wider gaps, and to 0.5% in the narrower. In one more it ended in another electronic state, and was 55% higher. A barrier that rests on an extended curve is rough. Searching 61 defects again, with three times the random moves, found a lower state at 7 of their 183 stable charges (4%).", "definitions": "Q is the mass-weighted distance along the straight line from the higher charge's minimum (x = 0) to the lower's (x = 1). A charge's relaxation energy is its energy at the other's structure above its own minimum. Its phonon energy is from the cell's curvature along Q about that minimum, and its Huang–Rhys factor counts the phonons in its relaxation. A barrier on the curves is the least classical energy at which the two states meet, with the carrier at its band's edge. Tunnelling or a crossing off the line can make a real activation energy far lower, and a repulsive centre's field adds to it. Marcus's is (released − λ)²/4λ, for the mean relaxation energy λ, where the two are within twofold. A capture is inverted if it releases more than the final charge's relaxation energy. Light's energies are vertical ones, between the level and that band's edge. They're given where they lie in the gap and both charges keep the carrier on the defect, and don't show that it glows. A width is at half height, for a Gaussian. It takes one vibration along the line for all those in the cell, and so is narrower than they would give wherever soft and stiff ones both take part. A cross-section is for direct capture by many phonons alone, into one final structure, and is the coefficient over √(3kT/m), with the density-of-states mass. It leaves out capture through excited or hydrogen-like states, other vibrations, Auger capture and light, so a real one can be far larger. The carrier is taken to be in its band, though many oxides trap holes by themselves. A host's atom between the sites, with an empty site beside it, has sometimes just swung aside by about 1 Å, with its bonds whole. A small v is a vacancy.", "notes_with_values_in_HSE06_unless_they_name_another_method": ["Some of these results are doubtful; see the notes after them."], "band_gap_eV": {"HSE06": 8.11, "DD-r²SCAN": 10.15, "HISS": 9.45, "r²SCAN": 7.15}, "level_above_valence_band_eV": {"HSE06": 4.37, "DD-r²SCAN": 5.37, "HISS": 5.02, "r²SCAN": 3.55}, "distance_between_the_minima_u½Å": {"HSE06": 1.9, "DD-r²SCAN": 1.88, "HISS": 1.89, "r²SCAN": 1.92}, "longest_move_of_an_atom_Å": {"HSE06": 0.2, "DD-r²SCAN": 0.2, "HISS": 0.21, "r²SCAN": 0.2}, "part_of_each_relaxation_energy_from_ions_beyond_the_cell_eV": 0.39, "states": [{"charge": 2, "net_spin_μB": 0, "structure_in_HSE06": "One Al lies between the sites, with 6 O at 1.77 to 2.07 Å. One La lies 0.73 Å from a 6-fold site of Al, with 9 O at 2.20 to 2.98 Å. A 6-fold site of Al is empty, 1.59 Å from the Al and 2.37 Å from the La. A 4-fold site of O is empty, 3.28 Å from the Al and 1.15 Å from the La. The two empty sites are 1.97 Å apart. Those two atoms are 3.36 Å apart.", "relaxation_energy_eV": {"HSE06": 1.46, "DD-r²SCAN": 1.54, "HISS": 1.55, "r²SCAN": 1.43}, "phonon_energy_meV": {"HSE06": 50, "DD-r²SCAN": 52, "HISS": 52, "r²SCAN": 48}, "Huang_Rhys_factor": {"HSE06": 25.0, "DD-r²SCAN": 26.0, "HISS": 26.0, "r²SCAN": 25.0}}, {"charge": 1, "net_spin_μB": 1, "structure_in_HSE06": "One Al lies between the sites, with 6 O at 1.77 to 2.09 Å. One La lies 0.67 Å from a 6-fold site of Al, with 9 O at 2.22 to 2.98 Å. A 6-fold site of Al is empty, 1.59 Å from the Al and 2.42 Å from the La. A 4-fold site of O is empty, 3.27 Å from the Al and 1.21 Å from the La. The two empty sites are 1.97 Å apart. Those two atoms are 3.37 Å apart.", "relaxation_energy_eV": {"HSE06": 1.44, "DD-r²SCAN": 1.5, "HISS": 1.51, "r²SCAN": 1.41}, "phonon_energy_meV": {"HSE06": 50, "DD-r²SCAN": 52, "HISS": 52, "r²SCAN": 49}, "Huang_Rhys_factor": {"HSE06": 24.0, "DD-r²SCAN": 25.0, "HISS": 25.0, "r²SCAN": 24.0}}], "electron_capture": {"reaction": "La_Al–v_O(+2) + e⁻ → La_Al–v_O(+1)", "centre": "attractive", "energy_released_eV": {"HSE06": 3.75, "DD-r²SCAN": 4.78, "HISS": 4.42, "r²SCAN": 3.6}, "barrier_rests_on_an_extended_curve_in": "HSE06", "Marcus's_barrier_eV": {"HSE06": 0.91, "DD-r²SCAN": 1.75, "HISS": 1.37, "r²SCAN": 0.83}, "emitted_light_eV": {"HSE06": 2.31, "DD-r²SCAN": 3.28, "HISS": 2.91, "r²SCAN": 2.18}, "its_width_at_0_K_eV": {"HSE06": 0.71, "DD-r²SCAN": 0.73, "HISS": 0.73, "r²SCAN": 0.7}, "absorbed_light_that_frees_the_carrier_eV": {"HSE06": 5.21, "DD-r²SCAN": 6.32, "HISS": 5.97, "r²SCAN": 5.02}, "doubts_on_the_cross_section": "An attractive centre often captures much faster through its hydrogen-like states.", "direct_multiphonon_cross_section_at_300_K_cm²": {"HSE06": 2.5e-21, "DD-r²SCAN": "under 1e-24", "HISS": 1e-24, "r²SCAN": 1e-20}, "in_HSE06": {"coupling_eV_per_u½Å": 0.031, "coupling_taken_at": "La_Al–v_O(+1)", "Sommerfeld_factor_at_300_K": 20.0, "coefficient_at_300_K_cm³_per_s": 4.8e-14, "cross_section_cm²": {"150 K": 1.2e-21, "450 K": 1.2e-20}, "its_activation_energy_near_300_K_eV": 0.07}}, "hole_capture": {"reaction": "La_Al–v_O(+1) + h⁺ → La_Al–v_O(+2)", "centre": "repulsive", "energy_released_eV": {"HSE06": 4.37, "DD-r²SCAN": 5.37, "HISS": 5.02, "r²SCAN": 3.55}, "barrier_on_the_curves_eV": {"DD-r²SCAN": "over 2.5"}, "Marcus's_barrier_eV": {"HSE06": 1.47, "DD-r²SCAN": 2.44, "HISS": 2.0, "r²SCAN": 0.8}, "emitted_light_eV": {"HSE06": 2.91, "DD-r²SCAN": 3.83, "HISS": 3.48, "r²SCAN": 2.13}, "its_width_at_0_K_eV": {"HSE06": 0.73, "DD-r²SCAN": 0.75, "HISS": 0.75, "r²SCAN": 0.71}, "absorbed_light_that_frees_the_carrier_eV": {"HSE06": 5.81, "DD-r²SCAN": 6.87, "HISS": 6.53, "r²SCAN": 4.97}, "direct_multiphonon_cross_section_at_300_K_cm²": {"HSE06": "under 1e-24", "DD-r²SCAN": "under 1e-24", "HISS": "under 1e-24", "r²SCAN": "under 1e-24"}, "in_HSE06": {"coupling_eV_per_u½Å": 0.0027, "coupling_taken_at": "La_Al–v_O(+2)", "Sommerfeld_factor_at_300_K": 0.0013}}, "agreement_between_methods": {"the_level_lies": {"in the gap's upper half": "HSE06, DD-r²SCAN and HISS", "in the gap's lower half": "r²SCAN"}, "the_lower_barrier_on_the_curves_is": {"the electron's": "HSE06, DD-r²SCAN and HISS", "the hole's": "r²SCAN"}, "the_electron's_capture_is": {"inverted": "HSE06, DD-r²SCAN, HISS and r²SCAN"}, "the_hole's_capture_is": {"inverted": "HSE06, DD-r²SCAN, HISS and r²SCAN"}, "range_of_λ_among_the_hybrids_as_percent_of_its_mean": 5}, "atoms_in_HSE06": {"orbital_that_takes_the_carrier": "By Löwdin's projections at x = 0.5 and one k-point, which can make like atoms differ, it has 41% on La1 (mostly d), 21% on Al3 (mostly p), 10% on Al2 (mostly p) and 6% on O11 (mostly p), and 2% on the half of the atoms that is furthest from the defect.", "bonds_and_near_distances_that_change_most_Å_from_+2_to_+1": ["Al3–Al2 3.237 → 2.927", "Al1–Al3 5.000 → 4.827", "Al3–La1 3.017 → 2.910", "Al5–O11 1.926 → 1.840", "O15–Al3 1.743 → 1.826", "Al3–O13 1.812 → 1.895", "Al6–O14 2.072 → 1.991", "Al4–O11 2.018 → 1.944", "Al7–O12 2.162 → 2.093"], "shortest_distances_between_a_vacancy's_neighbours_Å": ["Al–La 3.02 → 2.91 (3.22 in the perfect crystal)", "Al–La 3.02 → 2.99 (3.50 in the perfect crystal)", "Al–Al 3.24 → 2.93 (2.79 in the perfect crystal)", "Al–La 3.36 → 3.37 (2.79 in the perfect crystal)", "Al–Al 4.34 → 4.26 (2.65 in the perfect crystal)", "Al–Al 5.00 → 4.83 (3.50 in the perfect crystal)"], "columns": "atom | place at x = 0, in Å from the defect's middle | move to x = 1, in Å | moments at x = 0 and 1, in μB | Bader charges likewise", "nearest_atoms": ["Al1 | -0.89 -0.25 -1.75 | 0.01 -0.01 0.01 | 0.00 0.00 | 2.58 2.58", "La1 | 1.14 0.70 0.75 | 0.04 0.04 -0.02 | 0.00 0.32 | 2.13 1.80", "O1 | -0.01 1.17 -1.17 | 0.00 0.00 -0.02 | 0.00 0.00 | -1.66 -1.67", "O3 | -0.05 -1.66 -0.99 | -0.01 -0.02 -0.01 | 0.00 0.01 | -1.72 -1.73", "O4 | -1.65 -1.51 -3.05 | 0.00 0.00 0.00 | 0.00 0.00 | -1.74 -1.74", "O6 | -1.58 1.12 -3.13 | -0.01 0.00 -0.01 | 0.00 0.00 | -1.73 -1.73", "O7 | 0.68 -0.31 -3.11 | 0.00 0.00 0.00 | 0.00 0.00 | -1.73 -1.73", "O8 | -1.57 -1.50 1.33 | -0.04 -0.05 -0.01 | 0.00 0.03 | -1.70 -1.72", "O9 | 0.70 2.81 1.20 | -0.02 0.05 0.01 | 0.00 0.01 | -1.61 -1.63", "Al2 | -1.08 -0.25 2.58 | 0.10 -0.06 -0.07 | 0.00 0.14 | 2.57 2.52", "Al3 | 1.69 -1.88 2.20 | -0.16 0.11 -0.05 | 0.00 0.24 | 2.55 2.26", "O11 | 0.12 -1.58 3.29 | -0.05 -0.06 0.12 | 0.00 0.07 | -1.72 -1.76", "O12 | -0.06 1.18 3.24 | -0.01 0.03 0.03 | 0.00 0.01 | -1.70 -1.71", "O13 | 3.11 -1.49 1.15 | 0.00 0.02 0.01 | 0.00 0.02 | -1.71 -1.71", "O14 | 0.81 -3.05 1.17 | -0.02 -0.07 0.01 | 0.00 0.03 | -1.72 -1.73", "O15 | 2.27 -2.98 3.42 | -0.02 0.06 -0.05 | 0.00 0.00 | -1.73 -1.73", "Al4 | 1.52 -1.62 4.73 | -0.01 -0.01 -0.02 | 0.00 0.01 | 2.58 2.59", "Al5 | -0.87 -2.98 4.16 | -0.01 -0.03 0.03 | 0.00 0.01 | 2.59 2.59", "Al6 | 1.52 -4.46 2.51 | 0.00 0.05 -0.01 | 0.00 0.00 | 2.59 2.59", "Al7 | -0.86 2.56 4.69 | 0.01 -0.01 -0.01 | 0.00 0.00 | 2.59 2.59"]}, "curves_in_HSE06": {"columns": "x | Q in u½Å | the cell's energy in eV above its own minimum, of La_Al–v_O(+2) | of La_Al–v_O(+1). Brackets mark a point that the curve leaves out, as one charge's electrons are changing their state there or before it, and a dash one that wasn't obtained.", "points": ["-1.58 | -3.00 | 2.595 | (6.011)", "-1.16 | -2.20 | 1.397 | (4.509)", "-0.75 | -1.43 | 0.598 | 3.089", "-0.36 | -0.69 | 0.139 | 1.908", "0.00 | 0.00 | 0.000 | 1.044", "0.25 | 0.47 | 0.066 | 0.594", "0.50 | 0.95 | 0.266 | 0.267", "0.75 | 1.42 | 0.599 | 0.067", "1.00 | 1.90 | 1.066 | 0.000", "1.36 | 2.58 | 1.974 | 0.144", "1.73 | 3.29 | 3.200 | 0.606", "2.50 | 4.75 | 6.570 | 2.608"]}, "host_crystal": {"primitive_cell_Å": ["-4.7596 0.0000 0.0000", "2.3798 -4.1219 0.0000", "-2.3798 1.3740 4.3321"], "supercell_matrix": [[-2, -3, -1], [0, 2, -1], [3, 0, -1]], "nearest_image_Å": 12.7, "means_over_directions_in_r²SCAN": {"optical_permittivity": 3.1, "static_permittivity": 10.1, "mean_longitudinal_optical_phonon_meV": 108}, "masses_of_one_band_and_valley_in_HSE06": {"electron": {"density_of_states": 0.38, "harmonic_mean": 0.38}, "hole": {"density_of_states": 2.1, "harmonic_mean": 0.9}}}, "notes_on_the_results": {"notes_with_values_in_HSE06_unless_they_name_another_method": ["This La_Al–v_O(+1) lies 0.15 eV above the lowest that was found at that charge, and so is metastable. The level between the two charges' lowest states is at 4.22 eV from the valence band's edge."]}, "run_times": ["HSE06 relaxation and search for lower electronic states in our DFT code, 4 runs (189 atoms): 19 to 38 s each on one H100.", "HSE06 in our DFT code: both charges' relaxations, the points of both curves, and the searches for lower electronic states (189 atoms): 143 s on one H100.", "HSE06 relaxation of the perfect supercell, and band edges in the primitive cell, in our DFT code (190 atoms): 22 s on one H200.", "HSE06 electron–phonon couplings with the band edges in our DFT code (189 atoms): 98 s on one H100.", "DD-r²SCAN in our DFT code: both charges' relaxations, the points of both curves, and the searches for lower electronic states (189 atoms): 181 s on one H100.", "DD-r²SCAN relaxation of the perfect supercell, and band edges in the primitive cell, in our DFT code (190 atoms): 14 s on one H200.", "HISS in our DFT code: both charges' relaxations, the points of both curves, and the searches for lower electronic states (189 atoms): 227 s on one H100.", "HISS relaxation of the perfect supercell, and band edges in the primitive cell, in our DFT code (190 atoms): 28 s on one H200.", "r²SCAN in our DFT code: both charges' relaxations, the points of both curves, and the searches for lower electronic states (189 atoms): 650 s on 32 vCPUs (Intel Xeon 6975P-C).", "r²SCAN relaxation of the perfect supercell, and band edges in the primitive cell, in our DFT code (190 atoms): 12 s on 32 vCPUs (AMD EPYC)."]}